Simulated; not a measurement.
{"formula": "Sr2Ge3O8", "space_group": "C2/m", "property": "core-level shift in X-ray photoemission", "of": {"line": "Sr 3d", "reference": "strontium, in space group 225"}, "method": {"name": "r²SCAN without spin–orbit coupling, with a core electron taken out of one atom in a supercell of 78 atoms, and the valence electrons relaxed (ΔSCF). Our own script subtracts the reference crystal's result", "program": "VASP 6.6.1, with our DFT code and pydefect 0.10.1 for a charged supercell's images", "known_error": "In our tests on 16 lines of oxides with a gap, 11 shifts were 0.4 to 1.5 eV above the measured ones, by 1.1 on average, and the others, which were Ti's and those of the narrow-gap Bi₂O₂Se, were up to 0.8 below them."}, "notes": ["The hole leaves the supercell charged. The screening part includes a correction of +0.61 eV for its periodic images, with the electrons' permittivity of 3.2 to 3.5 that our DFT code gives in r²SCAN.", "Counted from the valence band's top, as the known error's measurements of such crystals are too, a shift tells as much of that top as of the atom's charge. Counted from the Fermi level, as most spectra are, the line would lie higher by up to that top's real distance from the conduction band. The top is r²SCAN's, whose error differs between kinds of state, so a small shift between two crystals with unlike tops may be the functional's.", "A positive shift is a higher binding energy than the reference's. The initial-state part is from the level's depth in the ground state, and the screening part is positive where the hole is screened less well than in the reference. Satellites, vibrations and surfaces are left out.", "The level's depth is from the crystal's own cell, and the screening part from two runs of the supercell with the same settings, with the hole and without. There the hole's atom is a species of its own, and the others may have softer PAW files.", "The reference was calculated at its measured structure.", "The remaining notes are on the crystal's structure and ground state.", "The gap in r²SCAN is typically 20 to 30% too narrow, by our tests."], "structure": {"cell": {"a": 11.768, "b": 5.973, "c": 4.969, "beta": 109.83}, "sites": [["Sr", "4i", 0.2778, 0, 0.8312], ["Ge", "2a", 0, 0, 0], ["Ge", "4h", 0, 0.2639, 0.5], ["O", "4i", 0.0936, 0, 0.3969], ["O", "4i", 0.3983, 0, 0.5256], ["O", "8j", 0.0904, 0.218, 0.8828]], "relaxed_in": "r²SCAN", "starting_structure": "a calculated one from the Alexandria database"}, "values": {"binding_energy_from_the_valence_band_top_eV": 130.88, "binding_energy_shift_eV": -3.32, "initial_state_part_eV": -5.24, "screening_part_eV": 1.92, "counted_from": "the valence band's top", "reference_counted_from": "the Fermi level"}, "ground_state": {"method": "r²SCAN", "program": "our DFT code", "energy_above_hull_meV_per_atom": 51, "magnetic_order": "none"}, "run_times": {"this_property": ["Our DFT code, r²SCAN DFPT permittivity and Born charges with their ground state (13 atoms, 60 k-points, further k-points of its own for the field's response): 12 s on 16 vCPUs (AMD EPYC).", "pydefect, image-charge correction: 1 s on 4 vCPUs (AMD EPYC).", "Its runs, timed or not, include those on its reference."]}}